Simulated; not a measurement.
{"formula": "UIrAl", "space_group": "P-62m", "property": "relaxed structure and formation energy", "method": {"name": "r²SCAN", "program": "dft", "known_error": "On compounds of Pa to Cm in our tests, with or without rVV10, it missed over 50 measured formation enthalpies by 0.07 to 0.08 eV per atom and 147 volumes by 2.2% on average."}, "notes": ["A learned potential took the relaxation's first steps, and DFT finished it. No distortion of lower symmetry was looked for, except any that an order of spins or orbitals brings, so the crystal may be unstable against one.", "The values with spin–orbit coupling rest on a further run, with no atom moved and the spins started along c. All the others leave it out. With Pa to Cm we haven't tested the coupling's effect on the formation energy, which can differ much between functionals.", "The hull is built from a list of measured and predicted phases of these elements, in the same method. Most of those were relaxed by a learned potential and then loosely by DFT, which in a few left the potential's cell as it was.", "In our tests the cohesive energies of 22 transition metals missed by 0.4 eV per atom on average, and a compound carries its elements' errors in proportion.", "In our tests the cohesive energies of Th to Cm missed by up to 1 eV per atom.", "The states at the Fermi level are averaged over about 0.1 eV.", "A label such as Ir1 counts that element's sites, in the structure's order.", "The formation energy is relative to α-U, fcc Ir and fcc Al.", "Our list of phases has no other structure of this formula, so none was compared.", "A partly filled 5f shell has several states in r²SCAN, and a calculation can end in one that is up to 0.1 eV per atom above the lowest, with another gap and another ranking of the magnetic orders. In our tests, r²SCAN's volumes for metals with moments on uranium ran from 4% too small to 7% too large.", "The moments on uranium are the spins alone, without the orbital moment, which opposes the spin and is usually as large or larger. The real moments on uranium, and their order, may be quite different, and in many such metals they vanish.", "Uranium has no stable isotope, so this crystal is radioactive.", "DFT can miss strong correlation in the 5f bands of uranium, so the real states at the Fermi level may be quite different.", "r²SCAN can give a metal moments that are too large, or that the real one lacks, and can choose the wrong order."], "caution": "Some of these results are doubtful; see the notes after them.", "values": {"formation_energy_eV_per_atom": -0.805, "energy_above_hull_meV_per_atom": 0, "cohesive_energy_eV_per_atom": 6.2, "band_gap_eV": 0.0, "states_at_fermi_level_per_eV_per_atom": 0.6, "unenhanced_sommerfeld_coefficient_mJ_per_K2_per_mol_of_atoms": 1.41, "density_g_per_cm3": 13.34, "volume_Å3_per_atom": 18.97, "magnetic_order": "antiferromagnetic", "kind_of_order_is_decided_in_this_method": true, "net_moment_μB_per_formula_unit": 0.0, "formation_energy_with_spin_orbit_eV_per_atom": -0.846, "band_gap_with_spin_orbit_eV": 0.0, "states_at_fermi_level_with_spin_orbit_per_eV_per_atom": 0.62, "dimensions_of_bonding": 3, "is_polar": false, "nearest_neighbours_Å": {"Ir–Al": 2.61, "U–Ir": 2.91}, "neighbours": {"U": "5 Ir (4 at 2.91 and 1 at 2.96 Å), 6 Al (2 at 3.13 and 4 at 3.28 Å) and 4 U at 3.59 Å", "Ir1": "6 Al at 2.61 Å and 3 U at 2.96 Å", "Ir2": "3 Al at 2.73 Å and 6 U at 2.91 Å", "Al": "4 Ir (2 at 2.61 and 2 at 2.73 Å), 2 Al at 2.81 Å and 6 U (2 at 3.13 and 4 at 3.28 Å)"}, "lowest_mixture_of_other_formulas": [{"formula": "U2Ir3Al", "space_group": "P6_3/mmc", "share_of_atoms": 0.5, "formation_energy_eV_per_atom": -0.852, "structure_is_by_analogy": true}, {"formula": "U2Ir3Al9", "space_group": "Cmcm", "share_of_atoms": 0.389, "formation_energy_eV_per_atom": -0.775, "structure_is_from": "the Materials Project"}, {"formula": "U", "share_of_atoms": 0.111}], "energy_above_that_mixture_meV_per_atom": -77}, "measured": ["The measured magnetic order is ferromagnetic, by magnetisation measurements, on a single crystal, at low temperature (Andreev, Journal of Alloys and Compounds, 2002).", "The measured net moment is 0.96 μB per formula unit, at a low temperature, by magnetisation measurements, on a single crystal (Andreev, Journal of Alloys and Compounds, 2002). In U the orbital moment opposes the spin and is often the larger, so the measured moment can't be compared with a calculated spin, and any nearness of the two is chance.", "The measured ordered moment of its U atoms is 0.93 ± 0.1 μB, at a low temperature, by neutron diffraction, on a single crystal (Prokeš et al., Acta Physica Polonica A, 2008). In U the orbital moment opposes the spin and is often the larger, so the measured moment can't be compared with a calculated spin, and any nearness of the two is chance.", "The measured Curie temperature is 62 K, by magnetisation measurements, on a single crystal (Andreev, Journal of Alloys and Compounds, 2002).", "The measured direction of the moments is along c, at a low temperature, by neutron diffraction, on a single crystal (Prokeš et al., Acta Physica Polonica A, 2008).", "A real order can be non-collinear, or repeat over a longer distance than any of the few arrangements that are calculated.", "A measured moment includes the orbital part, which a calculation without spin–orbit coupling leaves out.", "An ordered moment that is measured by neutrons includes the orbital part, and in an antiferromagnet is lowered by zero-point fluctuations of the spins, while a calculated one is the spin within a sphere.", "Measured: net moment 0.32 μB/atom (at a low temperature, by magnetisation measurements, on a single crystal).", "Measured: saturation moment per atom 0.32 μB (magnetization)."], "structure": {"cell": {"a": 6.958, "c": 4.073}, "sites": [["U", "3f", 0.4256, 0, 0], ["Ir", "1a", 0, 0, 0], ["Ir", "2d", "1/3", "2/3", 0.5], ["Al", "3g", 0.7665, 0, 0.5]], "relaxed_in": "r²SCAN", "before_relaxation": {"source": "a calculated one from the Materials Project", "space_group": "P-62m", "cell": {"a": 6.911, "c": 4.115}, "sites": [["U", "3f", 0.4216, 0, 0], ["Ir", "1a", 0, 0, 0], ["Ir", "2d", "1/3", "2/3", 0.5], ["Al", "3g", 0.7632, 0, 0.5]]}}, "notes_on_the_results": {"notes": ["The relaxed crystal is itself among the listed phases, one from the Materials Project, and the Materials Project or the COD lists a sample in its space group.", "In its magnetic order, a distortion shifts atoms by up to 0.02 Å, which is averaged out in the structure that is given."]}, "run_times": {"relaxation_and_ground_state": ["r²SCAN single point, 7 runs: from 18 s (9 atoms, 360 k-points, light settings) to 4.4 min (18 atoms, 180 k-points, spin-polarised, light settings) on 4 vCPUs, summing to 13 min.", "r²SCAN single point, 7 runs (spin-polarised, light settings): from 22 s to 98 s (both of those: 18 atoms, 180 k-points) on 16 vCPUs, summing to 6.9 min.", "r²SCAN single point, 3 runs (18 atoms, spin-polarised): from 14 s (180 k-points, light settings) to 32 s (384 k-points) on one H100 GPU, summing to 77 s.", "r²SCAN relaxation, 3 runs (spin-polarised): from 2.1 min (9 atoms, 324 k-points, 6 steps) to 6.2 min (18 atoms, 128 k-points, 8 steps) on 16 vCPUs (Intel Xeon), summing to 14 min.", "r²SCAN single point with band energies (18 atoms, 384 k-points, bands at 123 k-points, spin-polarised): 34 s on one H100 GPU.", "r²SCAN single point with density of states (18 atoms, 75 k-points, 600-point k-mesh for the density of states, spin-polarised): 15 s on one H100 GPU.", "r²SCAN+SOC single point with density of states (18 atoms, 75 k-points, 600-point k-mesh for the density of states): 39 s on one H100 GPU.", "Together these used 6.4 vCPU-hours and 2.8 min of an H100."]}}